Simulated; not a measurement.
{"formula": "Sc2SbSe", "space_group": "R-3m", "property": "Mössbauer parameters", "of": {"nucleus": "121Sb"}, "method": {"name": "r²SCAN", "program": "dft", "known_error": "In our tests its isomer shifts missed 16 measured ones by 0.5 mm/s on average, and its quadrupole couplings missed 83 measured ones of various elements, three of them Sb's, by 10% in the median."}, "notes": ["The parameters are for atoms at rest. Velocities are for the γ ray of 37.13 keV. The coupling is eQVzz, for the ground level's tabulated quadrupole moment Q of −543 mb (Stone, IAEA, INDC(NDS)-0833, 2021).", "The isomer shift is against InSb, from the density at the nucleus by a straight line that is fitted to the measured shifts of 16 sites. In our tests that line put InSb itself at +0.47 mm/s, and not at zero. How well it ranks similar crystals hasn't been tested.", "Spin–orbit coupling is left out, which can move the gradients at and beside Sb. In our tests it moved some heavy elements' by next to nothing, and Bi's in Bi₂Se₃ by over half."], "caution": "The crystal's structure or ground state is in some doubt; see the notes after the results.", "values": {"sites": {"Sb": {"isomer_shift_mm_per_s": 1.51, "quadrupole_coupling_mm_per_s": 0.22, "Vzz_1e21_V_per_m2": -0.5, "asymmetry": 0, "Vzz_axis": "along c"}}}, "structure": {"cell": {"a": 4.001, "c": 19.772}, "sites": [["Sc", "6c", 0, 0, 0.2456], ["Sb", "3a", 0, 0, 0], ["Se", "3b", 0, 0, 0.5]], "relaxed_in": "r²SCAN", "starting_structure": "a calculated one from the Alexandria database"}, "ground_state": {"method": "r²SCAN", "program": "dft", "energy_above_hull_meV_per_atom": 38, "magnetic_order": "none"}, "notes_on_the_results": {"notes": ["By Löwdin's projections, Sb's valence shell holds 1.58 s and 4.09 p electrons, of which the p orbital along the axis of Vzz holds 1.39 electrons, and the two across it 1.35 each on average. These counts move charge from anions to cations, so they compare only between sites with like neighbours, and to about 0.03 electron. In our tests an imbalance of under 0.2 electron followed the gradient poorly. In a few test crystals an s electron was worth about −19 mm/s of shift, and a p electron +1.", "The remaining notes are on the crystal's structure and ground state.", "The crystal lies 38 meV per atom above another structure of this formula, one built by analogy with a form of Sc₂SbS, in space group Pnma."]}, "run_times": {"this_property": ["r²SCAN single point with electric field gradients (4 atoms, 10,976 k-points): 19 s on 16 vCPUs (AMD EPYC).", "r²SCAN single point with electric field gradients (4 atoms, 4,000 k-points): 23 s on 4 vCPUs (AMD EPYC).", "r²SCAN single point (4 atoms, 2,704 k-points): 26 s on 4 vCPUs (AMD EPYC).", "Together these used 8.3 vCPU-minutes."]}}